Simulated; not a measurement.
{"formula": "Tl4Ce3InSe8", "space_group": "R-3m", "property": "electric field gradients and quadrupole couplings", "method": {"name": "r²SCAN+rVV10", "program": "dft", "known_error": "In our tests on 74 crystals, none a known magnet or with a U, 83 quadrupole couplings lay typically 10% from the measured ones, but small ones can be far off, and in four salts with nearly degenerate d orbitals Fe's Mössbauer splittings were mostly 1.6 to 3 times too large."}, "notes": ["The gradients are for atoms at rest. Vzz is the tensor's principal value of largest size. A coupling is the size of eQVzz/h, for the isotope's tabulated quadrupole moment Q (Stone, IAEA, INDC(NDS)-0833, 2021). A site's number counts its element's sites in the structure's order.", "Spin–orbit coupling is left out, which can move the gradients at and beside Tl, Ce and In. In our tests it moved some heavy elements' by next to nothing, and Bi's in Bi₂Se₃ by over half.", "At Tl1, Tl2, Se1 and Se2, a coarser mesh of k-points may change the gradient by up to a quarter, or by 0.04 × 10²¹ V/m² where it is small.", "We haven't compared a gradient at Tl1 and Tl2 with measurement, so the known error doesn't cover it.", "The gradients are those of the magnetic state, whose order, uneven filling of the orbitals or slight distortion can give a site a gradient or an asymmetry that the structure's symmetry forbids. Where it makes a site's atoms differ, the largest is given. An NQR line leaves out the hyperfine field of that order, which would split it.", "The remaining notes are on the crystal's structure and ground state.", "r²SCAN leaves the 4f electron of trivalent Ce at the Fermi level, which can make an insulator a metal. A partly filled 4f shell has several states in r²SCAN, and a calculation can end in one that is up to 0.1 eV per atom above the lowest.", "r²SCAN+rVV10 can give a metal moments that are too large, or that the real one lacks, and can choose the wrong order."], "caution": "Some of these results are doubtful; see the notes after them.", "structure": {"cell": {"a": 8.51, "c": 22.943}, "sites": [["Tl", "3a", 0, 0, 0], ["Tl", "9e", 0.5, 0, 0], ["Ce", "9d", 0.5, 0, 0.5], ["In", "3b", 0, 0, 0.5], ["Se", "6c", 0, 0, 0.2381], ["Se", "18h", 0.1729, 0.8271, 0.097]], "relaxed_in": "r²SCAN+rVV10", "starting_structure": "a calculated one from the Alexandria database"}, "values": {"sites": {"Tl1": {"Vzz_1e21_V_per_m2": -7.84, "asymmetry": 0.0}, "Tl2": {"Vzz_1e21_V_per_m2": -6.02, "asymmetry": 0.04}, "Ce": {"Vzz_1e21_V_per_m2": null}, "In": {"Vzz_1e21_V_per_m2": -0.28, "asymmetry": 0.0, "Vzz_axis": "along c", "isotope": "115In", "quadrupole_coupling_size_MHz": 5.28, "highest_NQR_line_MHz": 0.879}, "Se1": {"Vzz_1e21_V_per_m2": 3.57, "asymmetry": 0.0}, "Se2": {"Vzz_1e21_V_per_m2": 14.8, "asymmetry": 0.23}}}, "ground_state": {"method": "r²SCAN+rVV10", "program": "dft", "energy_above_hull_meV_per_atom": 37, "magnetic_order": "antiferromagnetic", "kind_of_order_is_decided_in_this_method": false}, "notes_on_the_results": {"notes": ["In 10²¹ V/m², Vzz comes out as +3.35 (asymmetry 0.27) at Ce. That isn't given as a value, since the f shell may be partly filled, and this calculation can't be relied on for which of its orbitals are filled.", "At In, a coarser mesh of k-points changes the gradient by 11%.", "By Löwdin's projections, In's p orbital along the axis of Vzz holds 0.51 electrons, and the two across it 0.51 each on average. These counts move charge from anions to cations, so they compare only between sites with like neighbours, and to about 0.03 electron. In our tests an imbalance of under 0.2 electron followed the gradient poorly.", "The remaining notes are on the crystal's structure and ground state.", "The magnetic order is undecided, since the lowest states are too close to rank with confidence."]}, "run_times": {"this_property": ["r²SCAN+rVV10 single point with electric field gradients, with its SCF unconverged (32 atoms, 108 k-points, spin-polarised): 8.3 min on 16 vCPUs (AMD EPYC).", "r²SCAN+rVV10 single point with electric field gradients, 2 runs (32 atoms, spin-polarised): 8.9 min (108 k-points) and 72 min (64 k-points) on 16 vCPUs (Intel Xeon).", "r²SCAN+rVV10 single point (32 atoms, 256 k-points, spin-polarised): 17 min on 16 vCPUs (Intel Xeon).", "Together these used 28 vCPU-hours."]}}